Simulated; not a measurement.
{"title": "The residual resistivity of Al3Lu (L12) with a long-range order of 0.00", "composition, at.%": {"Lu": 25.0, "Al": 75.0}, "the perfect crystal": "Al3Lu (L12), Pm-3m (221)", "series": ["The residual resistivity of Al3Lu (L12) as it loses its order", "The residual resistivity of aluminides with a long-range order of about 0"], "method": "The Kubo–Greenwood formula, summed by our own script on the levels and velocities of plane-wave PAW DFT in VASP 6.6.1, in r²SCAN, PBEsol and LDA, all on structures that PBEsol relaxed at 400 eV on 2×2×2 k-points. Each method has one self-consistent run on each cell, on 8 other inequivalent k-points, at 400 eV, with a Gaussian smearing of 0.1 eV and the PBE PAW datasets Al and Lu_3. The runs have no spin, and no moments were tried. A periodic cell conducts perfectly by itself, so each one's conductivity, as a mean over directions, was summed with an added scattering rate η of 0.1 to 0.5 eV (a Lorentzian's half width), and fitted to 1/(ρ + aη) + cη. The result is the cells' mean ρ, and the extrapolation is our own. The atoms are at rest, so it leaves out phonons, as well as grain boundaries, surfaces, spin–orbit coupling and localisation beyond the cell.", "structures found by": "Three supercells of different shapes each had 52 Lu and 156 Al sites. In each, 39 random atoms of each element swapped places. The long-range order is 1 less the shares of each element's sites that hold the other, so that 0 is random. Each cell was shaken and relaxed on the learned potential PET-MAD, and PBEsol then relaxed its atoms and its cell. The disorder is frozen in, and wasn't annealed. We didn't calculate whether the crystal would hold so much, or would hold it in this form, so a real film may instead have other defects, clusters or a second phase.", "our tests": "We compared about 680 of our results with about 3 defects for each 100 sites, in PBEsol, with the dilute limit by another method and program, which they needn't match exactly. In hosts with ample carriers, about 530 defects with no spin gave a median of 0.99 times that limit, with four fifths between 0.78 and 1.22 times, and all between 0.3 and 2.5. Another 70 weak scatterers, whose limit is under 5 µΩ·cm, gave 0.8 to 2.3 times, and 34 that were run with spin 0.2 to 1.9. In semimetals and other hosts with few carriers, 46 gave 0.1 to 3.3 times. That leaves out the cases that we call unresolved and ten whose guests lay in another place, and no larger amount was compared. The functionals share these errors, so their spread is no bound on them.", "lab check": "This method narrowly passed its lab check on crystals. r²SCAN (or PBEsol, for three with moments) was off by a factor of 1.32 on average, where our limit for passing is 1.35, against the measured residual resistivities of 21 crystals with 2 to 26% of vacancies or solutes. It gave 0.6 to 1.3 times the measured value, but 3.5 times for one nitride whose perfect crystal is unstable. It put in the right order all ten pairs that differ only in amount, and whose measured values differ by over 20%. None had interstitials or exchanged atoms, and none was of NiAl, TiN, Ru, Mo, Rh or Ir.", "doubts": ["Some of these results are doubtful; see the notes after them."], "results": {"r²SCAN": {"the residual resistivity, in µΩ·cm": 107, "the same from each cell alone, µΩ·cm": [110, 109, 100], "the same from η of 0.2 to 0.6 eV, µΩ·cm": 107, "states at the Fermi level, per eV and atom": 0.44, "the perfect crystal's states there": 0.29, "energy over the perfect crystal, eV per atom": 0.22}, "PBEsol": {"the residual resistivity, in µΩ·cm": 102, "the same from each cell alone, µΩ·cm": [106, 105, 95.6], "the same from η of 0.2 to 0.6 eV, µΩ·cm": 102, "states at the Fermi level, per eV and atom": 0.48, "the perfect crystal's states there": 0.34, "energy over the perfect crystal, eV per atom": 0.221}, "LDA": {"the residual resistivity, in µΩ·cm": 103, "the same from each cell alone, µΩ·cm": [107, 106, 96.2], "the same from η of 0.2 to 0.6 eV, µΩ·cm": 103, "states at the Fermi level, per eV and atom": 0.48, "the perfect crystal's states there": 0.34, "energy over the perfect crystal, eV per atom": 0.235}}, "the methods' range, as % of their mean": 5, "each element's rough share of the states at the Fermi level within the atoms' spheres, in r²SCAN, %": {"Lu": 69, "Al": 31}, "the relaxed cells, in PBEsol": {"density, g/cm³": 5.49, "the perfect crystal's density, g/cm³": 5.88, "swelling over the perfect crystal with as many sites, % by volume (unsure by 0.5 points or more)": 7.0, "the largest principal strain of any cell against the perfect crystal, at equal volumes, % (unsure by up to 2 points)": 11.5, "rms move of the atoms from their sites, Å": 1.2, "shortest and typical distance from an atom of the first element to the nearest of the second, Å": {"Lu–Lu": [3.06, 3.38], "Lu–Al": [2.78, 2.9], "Al–Al": [2.52, 2.64]}}, "the first cell": {"vectors, Å": [[0.318, -11.452, -9.012], [-0.04, -7.406, 13.18], [-18.486, 0.274, 0.233]], "atoms, Å": [["Al", -13.38, -14.44, 0.17], ["Al", -13.77, -12.48, 1.99], ["Al", -12.55, -12.59, 4.4], ["Al", -13.61, -13.47, 7.02], ["Al", -9.79, -12.81, 4.67], ["Al", -11.3, -14.57, 5.89], ["Al", -13.69, -10.51, -5.76], ["Al", -10.38, -11.34, -2.85], ["Al", -14.89, -10.52, 0.21], ["Al", -13.45, -9.84, 2.31], ["Al", -11.97, -10.9, -0.36], ["Al", -13.92, -10.29, 4.92], ["Al", -13.91, -2.37, -1.39], ["Al", -11.87, -3.96, -0.39], ["Al", -13.74, -8.03, -4.4], ["Al", -13.46, -7.15, -1.81], ["Al", -11.44, -6.74, -4.53], ["Al", -11.32, -8.79, -2.3], ["Al", -16.0, -5.38, 1.93], ["Al", -10.92, -6.11, -1.68], ["Al", -13.78, -5.62, 6.41], ["Al", -12.1, -5.27, 4.14], ["Al", -11.29, -6.43, 6.36], ["Al", -13.38, -7.73, 10.13], ["Al", -13.25, -17.09, 2.74], ["Al", -10.76, -6.34, 11.44], ["Al", -14.43, -4.98, -0.49], ["Al", -11.78, -1.11, -0.41], ["Al", -13.1, -5.71, 1.78], ["Al", -14.4, -4.0, 4.29], ["Al", -12.8, -12.98, -2.0], ["Al", -12.32, -12.58, -4.55], ["Al", -11.73, -3.6, 6.26], ["Al", -13.83, -11.34, -8.4], ["Al", -13.66, -15.41, 4.93], ["Al", -11.38, -17.03, 4.81], ["Al", -11.41, -11.89, -6.91], ["Al", -7.37, -14.62, -0.76], ["Al", -8.43, -13.21, 2.36], ["Al", -7.36, -12.16, 0.12], ["Al", -6.33, -14.67, 5.96], ["Al", -9.16, -11.96, -5.35], ["Al", -8.95, -8.51, -3.51], ["Al", -4.63, -10.15, -5.09], ["Al", -9.29, -8.43, 2.44], ["Al", -6.71, -7.8, 1.27], ["Al", -7.38, -10.3, 2.31], ["Al", -9.45, -10.16, 4.93], ["Al", -10.41, -8.72, 6.97], ["Al", -7.27, -8.77, 4.72], ["Al", -10.2, -12.08, 9.41], ["Al", -8.17, -8.76, 10.84], ["Al", -5.94, -7.51, 11.37], ["Al", -6.16, -3.92, -2.94], ["Al", -6.39, -7.92, -4.48], ["Al", -7.88, -5.97, -3.02], ["Al", -6.38, -12.49, 7.82], ["Al", -6.97, -8.44, -1.77], ["Al", -8.62, -6.81, -0.4], ["Al", -6.9, -6.13, 3.48], ["Al", -9.19, -6.76, 4.77], ["Al", -9.55, -4.75, 7.37], ["Al", -7.37, -4.83, 5.83], ["Al", -7.67, -7.61, 7.06], ["Al", -9.51, -7.11, 8.97], ["Al", -9.1, -15.67, 1.15], ["Al", -7.22, -5.81, 8.88], ["Al", -7.79, -17.59, 2.41], ["Al", -10.18, -2.59, 1.28], ["Al", -7.06, -2.07, 0.39], ["Al", -7.08, -4.86, 1.03], ["Al", -10.73, -3.05, 3.79], ["Al", -8.77, -13.72, -3.11], ["Al", -5.99, -13.72, -2.88], ["Al", -8.01, -9.4, -6.16], ["Al", -6.1, -17.07, 4.5], ["Al", -6.48, -11.6, -6.6], ["Al", -3.37, -15.36, 0.77], ["Al", -1.29, -15.23, 2.68], ["Al", -4.02, -12.45, 6.78], ["Al", -1.4, -12.59, 3.68], ["Al", -1.41, -15.25, 5.66], ["Al", -4.83, -12.77, -4.95], ["Al", -4.44, -8.78, -2.67], ["Al", -2.03, -9.35, -4.88], ["Al", -2.39, -9.46, -0.78], ["Al", -3.11, -10.25, 1.87], ["Al", -3.61, -11.04, 4.57], ["Al", -5.32, -9.68, 6.49], ["Al", -2.54, -8.68, 5.65], ["Al", -1.86, -10.98, 7.03], ["Al", -5.8, -8.94, 9.08], ["Al", -3.38, -8.37, 11.11], ["Al", -3.2, -8.75, 8.33], ["Al", -3.94, -7.66, -5.97], ["Al", -4.41, -6.1, -3.85], ["Al", -2.6, -6.87, -2.06], ["Al", -3.56, -7.71, 0.78], ["Al", -4.63, -5.59, 1.95], ["Al", -2.78, -5.09, -0.03], ["Al", -1.66, -8.3, 2.76], ["Al", -5.29, -6.84, 6.08], ["Al", -5.25, -4.42, 7.57], ["Al", -2.71, -6.3, 4.04], ["Al", -4.61, -6.46, 9.2], ["Al", -3.8, -17.09, 2.81], ["Al", -0.8, -15.34, -0.01], ["Al", -1.87, -6.53, 9.91], ["Al", -4.89, -3.1, -0.8], ["Al", -4.89, -2.81, 1.91], ["Al", -2.33, -2.33, -0.04], ["Al", -2.32, -3.82, 2.44], ["Al", -4.86, -13.18, -0.47], ["Al", -2.01, -13.76, -4.16], ["Al", -2.67, -14.41, -1.76], ["Al", -4.54, -0.53, 0.42], ["Al", -3.47, -9.68, -7.52], ["Al", -16.47, -14.61, 0.28], ["Al", -17.38, -13.45, 2.91], ["Al", -15.21, -12.7, -1.06], ["Al", -14.98, -14.98, 2.55], ["Al", -17.51, -15.46, 4.71], ["Al", -15.22, -12.92, 4.61], ["Al", -15.65, -15.11, 6.61], ["Al", -0.36, -11.43, -4.1], ["Al", -16.2, -9.63, -4.49], ["Al", -16.74, -10.86, -2.18], ["Al", -0.64, -11.27, -1.33], ["Al", -0.55, -10.59, 1.78], ["Al", -17.4, -9.2, 0.18], ["Al", -17.39, -12.08, 0.58], ["Al", -0.44, -10.24, 4.67], ["Al", -16.47, -9.48, 5.99], ["Al", -14.95, -11.28, 7.32], ["Al", -18.22, -11.03, 8.95], ["Al", -16.43, -3.79, -1.91], ["Al", -17.99, -7.78, -5.39], ["Al", -0.31, -5.46, -2.38], ["Al", -15.77, -8.41, -1.93], ["Al", -0.86, -7.25, 0.17], ["Al", -0.32, -5.72, 2.61], ["Al", -16.9, -6.3, -0.71], ["Al", -17.46, -7.8, 2.44], ["Al", -17.91, -5.19, 7.63], ["Al", -16.91, -4.55, 4.84], ["Al", -16.08, -7.03, 6.84], ["Al", -15.68, -7.39, 11.45], ["Al", -0.02, -2.31, 3.59], ["Al", -16.11, -1.97, 0.08], ["Al", -16.43, -2.92, 2.57], ["Al", -1.06, -4.57, 5.04], ["Al", -15.47, -3.65, 6.95], ["Al", -0.06, -1.38, 1.02], ["Al", 0.19, -10.48, -6.62], ["Al", -16.77, -18.0, 4.45], ["Al", -15.82, -11.71, -6.58], ["Lu", -10.22, -13.38, -0.45], ["Lu", -11.58, -14.66, 2.59], ["Lu", -13.73, -10.34, -2.66], ["Lu", -10.97, -9.52, -5.31], ["Lu", -10.73, -11.15, 2.36], ["Lu", -13.43, -8.44, 7.22], ["Lu", -11.72, -8.27, 4.11], ["Lu", -11.54, -11.36, 6.85], ["Lu", -13.26, -4.53, -3.39], ["Lu", -11.05, -9.36, 10.02], ["Lu", -14.89, -7.76, 0.83], ["Lu", -11.65, -8.08, 0.58], ["Lu", -14.94, -7.29, 4.08], ["Lu", -11.93, -5.37, 8.95], ["Lu", -13.58, -2.67, 1.78], ["Lu", -6.09, -15.3, 1.83], ["Lu", -8.68, -15.54, 4.31], ["Lu", -8.83, -13.92, 7.32], ["Lu", -6.87, -11.84, 5.0], ["Lu", -7.06, -10.97, -3.37], ["Lu", -9.07, -9.86, -0.37], ["Lu", -8.26, -10.33, 8.14], ["Lu", -10.0, -5.45, 1.92], ["Lu", -5.39, -6.12, -1.04], ["Lu", -8.89, -3.89, -1.11], ["Lu", -7.71, -2.95, 3.29], ["Lu", -8.86, -11.43, -8.37], ["Lu", -5.19, -12.22, 2.31], ["Lu", -2.16, -12.76, 0.7], ["Lu", -3.84, -14.45, 4.24], ["Lu", -3.26, -11.57, -2.73], ["Lu", -5.24, -10.1, -0.1], ["Lu", -4.74, -8.44, 3.49], ["Lu", -2.84, -3.78, -2.86], ["Lu", -1.57, -6.27, -4.9], ["Lu", -2.54, -5.95, 7.1], ["Lu", -4.61, -4.23, 4.63], ["Lu", -1.3, -17.97, 3.95], ["Lu", -2.27, -12.15, -6.42], ["Lu", -17.73, -12.57, 6.17], ["Lu", -0.15, -8.56, -2.67], ["Lu", -16.31, -10.54, 2.98], ["Lu", -0.05, -9.06, 11.13], ["Lu", -15.82, -9.25, 9.19], ["Lu", -16.17, -6.09, -3.9], ["Lu", 0.05, -7.32, 4.94], ["Lu", -0.31, -8.45, 7.81], ["Lu", -17.47, -16.71, 1.95], ["Lu", -15.14, -5.65, 9.17], ["Lu", 0.05, -4.17, 0.27], ["Lu", -18.06, -13.61, -2.05], ["Lu", -15.34, -12.86, -4.01]]}, "notes_on_the_results": {"doubts": ["In the relaxation up to 86% of a cell's atoms on sites moved by over 0.6 Å, so the lattice has partly rebuilt itself, and the name says only how it began.", "A cell changed its shape by 11%, which a film's surroundings might not allow."]}, "run_times": ["relaxations with the learned potential PET-MAD, and not DFT, 4 runs (208 atoms): 25 to 239 s each on 4 vCPUs (AMD EPYC, Intel Xeon).", "PBEsol relaxation, in VASP, 5 runs (208 atoms): 726 to 5,090 s each on 32 vCPUs (AMD EPYC).", "r²SCAN single point with optical matrix elements, in VASP, 6 runs (208 atoms): 2,116 to 4,263 s each on 32 vCPUs (AMD EPYC).", "PBEsol single point with optical matrix elements, in VASP, 6 runs (208 atoms): 1,375 to 1,910 s each on 32 vCPUs (AMD EPYC).", "LDA single point with optical matrix elements, in VASP, 6 runs (208 atoms): 1,355 to 2,368 s each on 32 vCPUs (AMD EPYC, Intel Xeon)."]}